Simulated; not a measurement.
{"formula": "Ba4PuNb3O12", "space_group": "Im-3m", "property": "relaxed structure and formation energy", "method": {"name": "r²SCAN+U (U = 1 eV on Pu)", "program": "dft", "known_error": "On 18 oxides and halides of Np and Pu in our tests, each left out of the fit of its elements' energies, it missed measured formation enthalpies by 0.04 eV per atom on average, but, partly against estimated enthalpies, it put some halides 0.05 to 0.27 too low."}, "notes": ["A learned potential took the relaxation's first steps, and DFT finished it. No distortion of lower symmetry was looked for, except any that an order of spins or orbitals brings, so the crystal may be unstable against one.", "The values with spin–orbit coupling rest on a further run, with no atom moved and the spins started along c. All the others leave it out.", "The hull is built from a list of measured and predicted phases of these elements, in the same method. Most of those were relaxed by a learned potential and then loosely by DFT, which in a few left the potential's cell as it was.", "The energies of the metals with a U, and of O₂, F₂ and Cl₂, each have a shift that is fitted to measured formation enthalpies.", "The density takes Pu's mass number as 244.", "The states at the Fermi level are averaged over about 0.1 eV.", "A label such as O1 counts that element's sites, in the structure's order.", "The formation energy is relative to bcc Ba, Pu's fitted energy, bcc Nb and O₂'s fitted energy.", "Our list of phases has no other structure of this formula, so none was compared.", "The moments on plutonium are the spins alone, without the orbital moment, which opposes the spin and is usually as large or larger. The real moments on plutonium, and their order, may be quite different, or they may vanish. With five 5f electrons plutonium's real moment is about 1 μB at most, and with six it is zero, so a larger spin here doesn't mean a larger real moment.", "Plutonium has no stable isotope, so this crystal is radioactive.", "The formation energy isn't corrected for spin–orbit coupling.", "r²SCAN+U can choose the wrong magnetic order, or give one to a crystal that really has none."], "caution": "Some of these results are doubtful; see the notes after them.", "structure": {"cell": {"a": 8.404}, "sites": [["Ba", "8c", 0.25, 0.25, 0.25], ["Pu", "2a", 0, 0, 0], ["Nb", "6b", 0, 0.5, 0.5], ["O", "12d", 0.25, 0, 0.5], ["O", "12e", 0.2671, 0, 0]], "relaxed_in": "r²SCAN+U (U = 1 eV on Pu)", "before_relaxation": {"source": "a calculated one from the Alexandria database", "space_group": "Im-3m", "cell": {"a": 8.462}, "sites": [["Ba", "8c", 0.25, 0.25, 0.25], ["Pu", "2a", 0, 0, 0], ["Nb", "6b", 0, 0.5, 0.5], ["O", "12d", 0.25, 0, 0.5], ["O", "12e", 0.2617, 0, 0]]}}, "values": {"formation_energy_eV_per_atom": -3.222, "energy_above_hull_meV_per_atom": 47, "band_gap_eV": 0.0, "states_at_fermi_level_per_eV_per_atom": 0.14, "unenhanced_sommerfeld_coefficient_mJ_per_K2_per_mol_of_atoms": 0.33, "density_g_per_cm3": 7.07, "volume_Å3_per_atom": 14.84, "magnetic_order": "antiferromagnetic", "kind_of_order_is_decided_in_this_method": true, "net_moment_μB_per_formula_unit": 0.0, "band_gap_with_spin_orbit_eV": 0.0, "states_at_fermi_level_with_spin_orbit_per_eV_per_atom": 0.14, "dimensions_of_bonding": 3, "is_polar": false, "nearest_neighbours_Å": {"Nb–O": 1.96, "Pu–O": 2.24, "Ba–O": 2.97}, "neighbours": {"Ba": "12 O at 2.97 Å [BaO₁₂ cuboctahedron]", "Pu": "6 O at 2.24 Å [PuO₆ octahedron]", "Nb": "6 O (2 at 1.96 and 4 at 2.10 Å) [NbO₆ octahedron]", "O1": "2 Nb at 2.10 Å (180° apart) and 4 Ba at 2.97 Å", "O2": "1 Nb at 1.96 Å, 1 Pu at 2.24 Å and 4 Ba at 2.97 Å"}, "shortest_distances_of_other_pairs_Å": {"Ba–Pu": 3.64, "Ba–Nb": 3.64}, "lowest_mixture_of_other_formulas": [{"formula": "BaNbO3", "space_group": "Pm-3m", "share_of_atoms": 0.5, "formation_energy_eV_per_atom": -3.205, "structure_is_from": "the Materials Project"}, {"formula": "Ba2PuNbO6", "space_group": "C2/m", "share_of_atoms": 0.5, "formation_energy_eV_per_atom": -3.335, "structure_is_from": "our own calculations"}], "energy_above_that_mixture_meV_per_atom": 47}, "notes_on_the_results": {"notes": ["Through its 12 O, Ba shares faces with 6 Ba, 2 Pu and 6 Nb, and corners with 12 Ba. Through its 6 O, Pu shares faces with 8 Ba, and corners with 6 Nb. Through its 6 O, Nb shares faces with 8 Ba, and corners with 2 Pu and 4 Nb (Nb–O–Nb 180°).", "An order of the f orbitals shifts atoms by up to 0.04 Å, which is averaged out in the structure that is given.", "Occupations of the f shells' natural orbitals, out of 1 for each spin, with U = 1 eV on Pu: Pu, majority 0.99, 0.97, 0.96 × 2, 0.93, 0.11, 0.10 and minority 0.07 × 2, 0.06, 0.03 × 3, 0.00. These 5f orbitals are found without spin–orbit coupling, which would mix them, so the real states are combinations of them.", "The electrons with a U may settle in several states, and this is the lowest that a search found in this cell. The orbitals with a U have less symmetry than the starting structure, and the atoms were free to follow.", "The crystal comes out as a metal with its U, which suits insulators: a U favours moments, and an order of charges or orbitals that would open a gap can be missed."]}, "run_times": {"relaxation_and_ground_state": ["The learned potential PET-OMat, first guess at the structure, which DFT may not use (20 atoms): 7 s on 4 vCPUs (AMD EPYC).", "r²SCAN+U single point, 11 runs (20 atoms, spin-polarised): from 59 s (32 k-points) to 1.9 min (96 k-points, light settings) on 4 vCPUs (Intel Xeon), summing to 16 min.", "r²SCAN+U single point, 18 runs (spin-polarised): from 10 s (20 atoms, 5×5×5 k-mesh, light settings) to 3.1 min (40 atoms, 144 k-points) on 16 vCPUs, summing to 21 min.", "r²SCAN+U search for the lowest filling of the orbitals, 3 runs (spin-polarised, light settings): from 25 s to 2.9 min (both of those: 20 atoms, 2×2×2 k-mesh) on 4 vCPUs (Intel Xeon), summing to 4.0 min.", "r²SCAN+U relaxation, 7 runs (spin-polarised): from 59 s (20 atoms, 5×5×5 k-mesh, 4 steps) to 27 min (40 atoms, 96 k-points, 8 steps) on 16 vCPUs (Intel Xeon), summing to 43 min.", "r²SCAN+U single point with band energies (40 atoms, 144 k-points, bands at 94 k-points, spin-polarised): 6.4 min on 16 vCPUs (Intel Xeon).", "r²SCAN+U single point with density of states (40 atoms, 32 k-points, 256-point k-mesh for the density of states, spin-polarised): 66 s on 16 vCPUs (Intel Xeon).", "r²SCAN+U+SOC single point with density of states (40 atoms, 32 k-points, 256-point k-mesh for the density of states): 24 min on 32 vCPUs (Intel Xeon).", "Together these used 33 vCPU-hours."]}}